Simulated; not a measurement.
{"formula": "Ba3V2O8", "space_group": "R-3m", "property": "the optical frequencies, with the atoms that move in each", "method": {"name": "lattice dynamics at Γ, starting from the crystal as relaxed in B3LYP", "program": "our DFT code", "run_in": "B3LYP", "as_run": ["Our DFT code calculated the vibrations at Γ by perturbation theory in B3LYP, for the relaxed crystal. The force constants come from a coarser k-mesh than usual, and are corrected by the change that r²SCAN shows between the two."], "in_general": "The harmonic frequencies at the zone centre of the primitive cell are calculated in the ground state's own method and magnetic order, for a metal or an insulator. They leave out the longitudinal shift, anharmonicity and the rest of the zone, so they can't show that a crystal is stable. Against 15 or more crystals' measurements, r²SCAN's and HSE06's highest frequency was typically 2 or 3% off, more if soft. Our DFT code gives the force constants, or VASP the forces on displaced atoms, from which our own scripts take them. The scripts impose the crystal's symmetry and the acoustic sum rule, and find the modes."}, "notes": ["Our DFT code calculated the vibrations at Γ by perturbation theory in B3LYP, for the relaxed crystal. The force constants come from a coarser k-mesh than usual, and are corrected by the change that r²SCAN shows between the two."], "structure": {"cell": {"a": 5.889, "c": 21.433}, "sites": [["Ba", "3a", 0, 0, 0], ["Ba", "6c", 0, 0, 0.2054], ["V", "6c", 0, 0, 0.4069], ["O", "6c", 0, 0, 0.328], ["O", "18h", 0.1588, 0.8412, 0.5665]], "relaxed_in": "B3LYP", "starting_structure": "a measured one from the Crystallography Open Database"}, "values": {"lowest_optical_vibration_at_Γ_in_cm⁻¹": 38, "highest_vibration_at_Γ_without_the_longitudinal_shift_in_cm⁻¹": 878}, "notes_on_the_results": {"notes": ["Optical vibrations at Γ in cm⁻¹, each with the element that has the largest share of its kinetic energy: 38 (×2, 69% Ba), 58 (100% O), 86 (×2, 50% Ba), 93 (100% O), 93 (×2, 99% Ba), 102 (96% Ba), 118 (×2, 59% O), 129 (99% Ba), 146 (36% Ba), 159 (×2, 98% O), 159 (×2, 80% O), 173 (51% V), 327 (×2, 99% O), 351 (×2, 95% O), 359 (×2, 78% O), 379 (78% O), 386 (×2, 80% O), 422 (90% O), 777 (×2, 63% O), 783 (×2, 62% O), 815 (74% O), 840 (67% O), 865 (97% O), 878 (93% O). In a polar crystal these are the transverse frequencies.", "Each element's frequency in cm⁻¹, if one of its atoms moved in every primitive cell, all in step, with the other atoms held, as a root mean square over sites and directions: Ba 92, V 518 and O 467. The root mean square of all the frequencies at Γ, with the three acoustic ones as zero, is 421 cm⁻¹."]}, "run_times": {"this_calculation": ["Our DFT code, B3LYP DFPT Γ-point phonons with their ground state (13 atoms, 25 k-points): 7.6 min on 16 vCPUs (AMD EPYC).", "Our DFT code, r²SCAN DFPT Γ-point phonons with their ground state, 2 runs (13 atoms): 8 s (25 k-points) and 10 s (50 k-points) on 16 vCPUs (AMD EPYC).", "Together these used 2.1 vCPU-hours."]}}